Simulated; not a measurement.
{"material": "amorphous Sc₀.₆La₀.₄O₁.₅ on 4H-SiC", "family": "amorphous insulators on GaN and silicon carbide", "design": {"channel": "4H-SiC", "host": "Sc", "guest": "La", "share": 0.4, "nitrogen": 0}, "what": "one periodic stack of amorphous Sc₀.₆La₀.₄O₁.₅ and 4H-SiC(0001), with two interfaces", "formula": "La15Sc23C120H24O69Si120", "method": "Quenched from the melt with the learned potential PET-MAD, and partly relaxed in r²SCAN with the channel's inner planes held. The barriers use this stack's line-up, HSE06 edges for the channel, and dielectric-dependent PBE0 edges for the vibrating glass. The channel is two mirrored halves, whose backs are capped with hydrogen and face each other across a gap.", "check_against_measurements": {"summary": "Barriers for holes were compared with 18 photoemission values from three groups, mostly of simple oxides on GaN. A change of insulator within one group's values was 0.63 eV off, against 1.03 eV for predicting no change, but among the metal oxides alone it was hardly better than predicting no change. Barriers for electrons failed the same check (1.6 eV off, no better than no change), and oxynitrides, the interface's own dipole and the other properties are unchecked.", "properties": {"barrier for holes": {"bar": "missed, with an error in a change of 0.63 eV, where 0.5 was allowed and predicting no change gives 1.03", "least_change_taken_as_resolved": "0.65 eV"}}, "failed": {"barrier for electrons": "an error in a change of 1.63 eV, against a bar of 0.50 and 1.60 for predicting no change"}}, "known_limit": "Against 12 measured cases on GaN and SiC, ten of this method's conduction edges were within about 0.8 eV, as often high as low. MgO's was about 3 eV too low, and that of an oxide of Al and Ti 1.5 eV too high. So a change in the barrier for electrons between insulators was no better than predicting none.", "caveats": ["By our own rule, a cell is partly crystallised if its cations' strongest Bragg peak is over half a perfect crystal's. Glassy ones have 0.15 to 0.4 of it, and some lie between.", "The hybrid's gaps of these glasses can miss those of real films by about 2 eV either way. Silica's is 9.9 eV against a measured 8.9 (Afanas'ev and Stesmans, 2000), and MgO's barriers on GaN are 2.3 eV for holes and 0.1 for electrons, against a measured 1.2 and 2.8 (Supardan and colleagues, 2019)."], "quench_ps": 13.8, "partly_crystallised": false, "strongest_bragg_peak_of_the_cations": 0.297, "barriers_ev": {"electrons": 0.268, "holes": 2.219}, "r2scan_gap_at_one_k_point_ev": 2.081, "largest_force_left_ev_angstrom": 0.301, "structure_from_learned_potential": {"lattice_angstrom": [[9.228, 5.328, 0.0], [-9.228, 5.328, 0.0], [0.0, 0.0, 46.509]], "sites_fractional": [["Si", 0.0004, 0.5036, 0.59], ["Si", 0.1707, 0.8381, 0.589], ["Si", 0.0018, 0.0028, 0.5893], ["Si", 0.1638, 0.3365, 0.5891], ["Si", 0.3364, 0.6686, 0.59], ["Si", 0.3339, 0.1713, 0.5876], ["Si", 0.5108, 0.5044, 0.5893], ["Si", 0.6698, 0.8377, 0.5899], ["Si", 0.5032, 0.0006, 0.5896], ["Si", 0.6637, 0.3277, 0.5891], ["Si", 0.8398, 0.6756, 0.5905], ["Si", 0.8356, 0.1694, 0.5899], ["C", 0.1687, 0.6687, 0.5765], ["C", 0.337, 0.0035, 0.5759], ["C", 0.1658, 0.1702, 0.5757], ["C", 0.3373, 0.5016, 0.577], ["C", 0.5016, 0.8338, 0.5761], ["C", 0.5022, 0.3353, 0.5749], ["C", 0.6727, 0.6731, 0.5761], ["C", 0.8355, 0.0031, 0.5761], ["C", 0.6687, 0.1651, 0.5756], ["C", 0.8326, 0.5023, 0.5773], ["C", 0.0046, 0.8379, 0.5756], ["C", 0.9991, 0.3372, 0.5757], ["Si", 0.1669, 0.6668, 0.5354], ["Si", 0.3341, 0.0005, 0.5351], ["Si", 0.1661, 0.1672, 0.535], ["Si", 0.3341, 0.5003, 0.5356], ["Si", 0.5003, 0.8333, 0.5353], ["Si", 0.5005, 0.3338, 0.5348], ["Si", 0.6679, 0.668, 0.5354], ["Si", 0.8335, 0.0005, 0.5353], ["Si", 0.667, 0.1661, 0.5351], ["Si", 0.8331, 0.5005, 0.5358], ["Si", 0.0005, 0.834, 0.5351], ["Si", 0.9994, 0.3339, 0.5352], ["C", 0.1667, 0.5, 0.5217], ["C", 0.3333, 0.8333, 0.5217], ["C", 0.1667, 1.0, 0.5217], ["C", 0.3333, 0.3333, 0.5217], ["C", 0.5, 0.6667, 0.5217], ["C", 0.5, 0.1667, 0.5217], ["C", 0.6667, 0.5, 0.5217], ["C", 0.8333, 0.8333, 0.5217], ["C", 0.6667, 1.0, 0.5217], ["C", 0.8333, 0.3333, 0.5217], ["C", 0.0, 0.6667, 0.5217], ["C", 0.0, 0.1667, 0.5217], ["Si", 0.1667, 0.5, 0.4809], ["Si", 0.3333, 0.8333, 0.4809], ["Si", 0.1667, 1.0, 0.4809], ["Si", 0.3333, 0.3333, 0.4809], ["Si", 0.5, 0.6667, 0.4809], ["Si", 0.5, 0.1667, 0.4809], ["Si", 0.6667, 0.5, 0.4809], ["Si", 0.8333, 0.8333, 0.4809], ["Si", 0.6667, 1.0, 0.4809], ["Si", 0.8333, 0.3333, 0.4809], ["Si", 0.0, 0.6667, 0.4809], ["Si", 0.0, 0.1667, 0.4809], ["C", 0.1667, 0.6667, 0.4674], ["C", 0.3333, 0.0, 0.4674], ["C", 0.1667, 0.1667, 0.4674], ["C", 0.3333, 0.5, 0.4674], ["C", 0.5, 0.8333, 0.4674], ["C", 0.5, 0.3333, 0.4674], ["C", 0.6667, 0.6667, 0.4674], ["C", 0.8333, 0.0, 0.4674], ["C", 0.6667, 0.1667, 0.4674], ["C", 0.8333, 0.5, 0.4674], ["C", 0.0, 0.8333, 0.4674], ["C", 0.0, 0.3333, 0.4674], ["Si", 0.1667, 0.6667, 0.4268], ["Si", 0.3333, 0.0, 0.4268], ["Si", 0.1667, 0.1667, 0.4268], ["Si", 0.3333, 0.5, 0.4268], ["Si", 0.5, 0.8333, 0.4268], ["Si", 0.5, 0.3333, 0.4268], ["Si", 0.6667, 0.6667, 0.4268], ["Si", 0.8333, 0.0, 0.4268], ["Si", 0.6667, 0.1667, 0.4268], ["Si", 0.8333, 0.5, 0.4268], ["Si", 0.0, 0.8333, 0.4268], ["Si", 0.0, 0.3333, 0.4268], ["C", 1.0, 0.5, 0.4134], ["C", 0.1667, 0.8333, 0.4134], ["C", 0.0, 0.0, 0.4134], ["C", 0.1667, 0.3333, 0.4134], ["C", 0.3333, 0.6667, 0.4134], ["C", 0.3333, 0.1667, 0.4134], ["C", 0.5, 0.5, 0.4134], ["C", 0.6667, 0.8333, 0.4134], ["C", 0.5, 1.0, 0.4134], ["C", 0.6667, 0.3333, 0.4134], ["C", 0.8333, 0.6667, 0.4134], ["C", 0.8333, 0.1667, 0.4134], ["Si", 1.0, 0.5, 0.3727], ["Si", 0.1667, 0.8333, 0.3727], ["Si", 0.0, 0.0, 0.3727], ["Si", 0.1667, 0.3333, 0.3727], ["Si", 0.3333, 0.6667, 0.3727], ["Si", 0.3333, 0.1667, 0.3727], ["Si", 0.5, 0.5, 0.3727], ["Si", 0.6667, 0.8333, 0.3727], ["Si", 0.5, 1.0, 0.3727], ["Si", 0.6667, 0.3333, 0.3727], ["Si", 0.8333, 0.6667, 0.3727], ["Si", 0.8333, 0.1667, 0.3727], ["C", 0.1667, 0.6667, 0.3591], ["C", 0.3333, 0.0, 0.3591], ["C", 0.1667, 0.1667, 0.3591], ["C", 0.3333, 0.5, 0.3591], ["C", 0.5, 0.8333, 0.3591], ["C", 0.5, 0.3333, 0.3591], ["C", 0.6667, 0.6667, 0.3591], ["C", 0.8333, 0.0, 0.3591], ["C", 0.6667, 0.1667, 0.3591], ["C", 0.8333, 0.5, 0.3591], ["C", 0.0, 0.8333, 0.3591], ["C", 0.0, 0.3333, 0.3591], ["H", 0.1667, 0.6667, 0.3361], ["H", 0.3333, 0.0, 0.3361], ["H", 0.1667, 0.1667, 0.3361], ["H", 0.3333, 0.5, 0.3361], ["H", 0.5, 0.8333, 0.3361], ["H", 0.5, 0.3333, 0.3361], ["H", 0.6667, 0.6667, 0.3361], ["H", 0.8333, 0.0, 0.3361], ["H", 0.6667, 0.1667, 0.3361], ["H", 0.8333, 0.5, 0.3361], ["H", 0.0, 0.8333, 0.3361], ["H", 0.0, 0.3333, 0.3361], ["Si", 0.9976, 0.4975, 0.999], ["Si", 0.1627, 0.83, 0.9998], ["Si", 0.9985, 0.9994, 0.0014], ["Si", 0.1632, 0.3333, 0.0008], ["Si", 0.3315, 0.6658, 0.9995], ["Si", 0.332, 0.1661, 0.0008], ["Si", 0.495, 0.4978, 0.9998], ["Si", 0.6664, 0.8314, 0.999], ["Si", 0.4986, 0.9966, 0.0003], ["Si", 0.6638, 0.328, 0.9997], ["Si", 0.8252, 0.6582, 0.9992], ["Si", 0.8317, 0.1663, 0.9996], ["C", 0.1645, 0.6647, 0.0131], ["C", 0.3312, 0.9976, 0.0132], ["C", 0.166, 0.1674, 0.014], ["C", 0.3299, 0.4992, 0.0136], ["C", 0.4989, 0.831, 0.0131], ["C", 0.4991, 0.3326, 0.0134], ["C", 0.6629, 0.664, 0.0133], ["C", 0.8311, 0.9992, 0.0134], ["C", 0.6641, 0.1628, 0.0137], ["C", 0.8308, 0.4956, 0.013], ["C", 0.9952, 0.8287, 0.013], ["C", 0.9973, 0.3321, 0.0136], ["Si", 0.1662, 0.6662, 0.0538], ["Si", 0.3331, 0.9995, 0.0541], ["Si", 0.1667, 0.1672, 0.0544], ["Si", 0.3328, 0.5002, 0.0541], ["Si", 0.4999, 0.8328, 0.0539], ["Si", 0.5002, 0.3335, 0.054], ["Si", 0.6661, 0.6663, 0.0538], ["Si", 0.8326, 0.9998, 0.054], ["Si", 0.6663, 0.166, 0.0541], ["Si", 0.8329, 0.4993, 0.0538], ["Si", 0.9989, 0.832, 0.0539], ["Si", 0.9994, 0.3333, 0.0541], ["C", 0.1667, 0.5, 0.0676], ["C", 0.3333, 0.8333, 0.0676], ["C", 0.1667, 1.0, 0.0676], ["C", 0.3333, 0.3333, 0.0676], ["C", 0.5, 0.6667, 0.0676], ["C", 0.5, 0.1667, 0.0676], ["C", 0.6667, 0.5, 0.0676], ["C", 0.8333, 0.8333, 0.0676], ["C", 0.6667, 1.0, 0.0676], ["C", 0.8333, 0.3333, 0.0676], ["C", 0.0, 0.6667, 0.0676], ["C", 0.0, 0.1667, 0.0676], ["Si", 0.1667, 0.5, 0.1083], ["Si", 0.3333, 0.8333, 0.1083], ["Si", 0.1667, 1.0, 0.1083], ["Si", 0.3333, 0.3333, 0.1083], ["Si", 0.5, 0.6667, 0.1083], ["Si", 0.5, 0.1667, 0.1083], ["Si", 0.6667, 0.5, 0.1083], ["Si", 0.8333, 0.8333, 0.1083], ["Si", 0.6667, 1.0, 0.1083], ["Si", 0.8333, 0.3333, 0.1083], ["Si", 0.0, 0.6667, 0.1083], ["Si", 0.0, 0.1667, 0.1083], ["C", 0.1667, 0.6667, 0.1218], ["C", 0.3333, 0.0, 0.1218], ["C", 0.1667, 0.1667, 0.1218], ["C", 0.3333, 0.5, 0.1218], ["C", 0.5, 0.8333, 0.1218], ["C", 0.5, 0.3333, 0.1218], ["C", 0.6667, 0.6667, 0.1218], ["C", 0.8333, 0.0, 0.1218], ["C", 0.6667, 0.1667, 0.1218], ["C", 0.8333, 0.5, 0.1218], ["C", 0.0, 0.8333, 0.1218], ["C", 0.0, 0.3333, 0.1218], ["Si", 0.1667, 0.6667, 0.1624], ["Si", 0.3333, 0.0, 0.1624], ["Si", 0.1667, 0.1667, 0.1624], ["Si", 0.3333, 0.5, 0.1624], ["Si", 0.5, 0.8333, 0.1624], ["Si", 0.5, 0.3333, 0.1624], ["Si", 0.6667, 0.6667, 0.1624], ["Si", 0.8333, 0.0, 0.1624], ["Si", 0.6667, 0.1667, 0.1624], ["Si", 0.8333, 0.5, 0.1624], ["Si", 0.0, 0.8333, 0.1624], ["Si", 0.0, 0.3333, 0.1624], ["C", 1.0, 0.5, 0.1758], ["C", 0.1667, 0.8333, 0.1758], ["C", 0.0, 0.0, 0.1758], ["C", 0.1667, 0.3333, 0.1758], ["C", 0.3333, 0.6667, 0.1758], ["C", 0.3333, 0.1667, 0.1758], ["C", 0.5, 0.5, 0.1758], ["C", 0.6667, 0.8333, 0.1758], ["C", 0.5, 1.0, 0.1758], ["C", 0.6667, 0.3333, 0.1758], ["C", 0.8333, 0.6667, 0.1758], ["C", 0.8333, 0.1667, 0.1758], ["Si", 1.0, 0.5, 0.2165], ["Si", 0.1667, 0.8333, 0.2165], ["Si", 0.0, 0.0, 0.2165], ["Si", 0.1667, 0.3333, 0.2165], ["Si", 0.3333, 0.6667, 0.2165], ["Si", 0.3333, 0.1667, 0.2165], ["Si", 0.5, 0.5, 0.2165], ["Si", 0.6667, 0.8333, 0.2165], ["Si", 0.5, 1.0, 0.2165], ["Si", 0.6667, 0.3333, 0.2165], ["Si", 0.8333, 0.6667, 0.2165], ["Si", 0.8333, 0.1667, 0.2165], ["C", 0.1667, 0.6667, 0.2301], ["C", 0.3333, 0.0, 0.2301], ["C", 0.1667, 0.1667, 0.2301], ["C", 0.3333, 0.5, 0.2301], ["C", 0.5, 0.8333, 0.2301], ["C", 0.5, 0.3333, 0.2301], ["C", 0.6667, 0.6667, 0.2301], ["C", 0.8333, 0.0, 0.2301], ["C", 0.6667, 0.1667, 0.2301], ["C", 0.8333, 0.5, 0.2301], ["C", 0.0, 0.8333, 0.2301], ["C", 0.0, 0.3333, 0.2301], ["H", 0.1667, 0.6667, 0.2531], ["H", 0.3333, 0.0, 0.2531], ["H", 0.1667, 0.1667, 0.2531], ["H", 0.3333, 0.5, 0.2531], ["H", 0.5, 0.8333, 0.2531], ["H", 0.5, 0.3333, 0.2531], ["H", 0.6667, 0.6667, 0.2531], ["H", 0.8333, 0.0, 0.2531], ["H", 0.6667, 0.1667, 0.2531], ["H", 0.8333, 0.5, 0.2531], ["H", 0.0, 0.8333, 0.2531], ["H", 0.0, 0.3333, 0.2531], ["O", 0.656, 0.3117, 0.9647], ["Sc", 0.1777, 0.6838, 0.6513], ["O", 0.8078, 0.6429, 0.9644], ["O", 0.1534, 0.5022, 0.9168], ["O", 0.1552, 0.5191, 0.6795], ["O", 0.7015, 0.3207, 0.8206], ["O", 0.3352, 0.6675, 0.9638], ["Sc", 0.1858, 0.5669, 0.829], ["La", 0.6633, 0.2364, 0.8663], ["O", 0.6487, 0.3028, 0.6236], ["Sc", 0.5188, 0.8265, 0.9358], ["Sc", 0.0923, 0.1114, 0.7048], ["Sc", 0.8702, 0.4185, 0.7992], ["O", 0.0055, 0.0082, 0.9666], ["O", 0.3232, 0.3282, 0.9142], ["O", 0.4448, 0.0367, 0.8513], ["O", 0.2159, 0.0315, 0.6758], ["O", 0.8471, 0.3551, 0.6839], ["O", 0.3518, 0.8618, 0.6727], ["O", 0.8569, 0.6938, 0.6256], ["O", 0.5772, 0.6888, 0.8197], ["La", 0.5009, 0.3188, 0.7198], ["O", 0.2786, 0.4265, 0.8372], ["Sc", 0.4166, 0.0991, 0.6492], ["O", 0.3254, 0.1611, 0.9655], ["O", 0.3233, 0.8325, 0.9167], ["O", 0.5062, 0.0993, 0.7172], ["Sc", 0.1585, 0.1683, 0.941], ["Sc", 0.8472, 0.01, 0.6514], ["O", 0.8735, 0.3552, 0.7552], ["La", 0.6842, 0.7493, 0.7076], ["O", 0.0361, 0.1028, 0.8551], ["Sc", 0.5056, 0.8273, 0.653], ["O", 0.8319, 0.1795, 0.9645], ["O", 0.2039, 0.7735, 0.7328], ["O", 0.4783, 0.6414, 0.68], ["O", 0.1671, 0.0102, 0.9177], ["La", 0.5824, 0.4147, 0.9288], ["Sc", 0.3073, 0.5325, 0.709], ["La", 0.4294, 0.5087, 0.7889], ["La", 0.306, 0.0926, 0.7783], ["O", 0.1731, 0.8418, 0.6246], ["O", 0.8473, 0.1732, 0.6256], ["O", 0.2859, 0.3363, 0.705], ["O", 0.2297, 0.0708, 0.7335], ["O", 0.7338, 0.0637, 0.8503], ["O", 0.6617, 0.9907, 0.9118], ["O", 0.6378, 0.4779, 0.8784], ["Sc", 0.2967, 0.9504, 0.7073], ["O", 0.6763, 0.9491, 0.6811], ["O", 0.7091, 0.5498, 0.7073], ["La", 0.9165, 0.6909, 0.8632], ["O", 0.4777, 0.4898, 0.9649], ["O", 0.8004, 0.8216, 0.8834], ["O", 0.9876, 0.1842, 0.6766], ["Sc", 0.3221, 0.4994, 0.9364], ["Sc", 0.3298, 0.003, 0.9397], ["La", 0.9957, 0.5543, 0.7167], ["Sc", 0.9814, 0.3248, 0.9331], ["O", 0.4655, 0.3206, 0.77], ["O", 0.6723, 0.8516, 0.6255], ["O", 0.1509, 0.34, 0.6243], ["O", 0.4983, 0.9924, 0.9642], ["Sc", 0.1001, 0.2466, 0.8241], ["O", 0.0217, 0.6937, 0.6752], ["O", 0.0048, 0.5837, 0.827], ["Sc", 0.0337, 0.8666, 0.6535], ["O", 0.5008, 0.2898, 0.6708], ["O", 0.164, 0.8286, 0.9644], ["O", 0.3387, 0.6751, 0.6258], ["O", 0.0047, 0.5081, 0.626], ["O", 0.9798, 0.6803, 0.9088], ["Sc", 0.9931, 0.3432, 0.6531], ["O", 0.1455, 0.8852, 0.8621], ["O", 0.0159, 0.3538, 0.8056], ["O", 0.0039, 0.4972, 0.9639], ["La", 0.7453, 0.4868, 0.6554], ["O", 0.495, 0.1611, 0.9139], ["Sc", 0.6663, 0.1544, 0.9366], ["La", 0.5222, 0.6079, 0.8672], ["O", 0.1679, 0.4942, 0.7418], ["O", 0.4239, 0.9356, 0.7803], ["La", 0.8887, 0.8268, 0.9325], ["O", 0.9964, 0.9972, 0.6248], ["La", 0.5371, 0.9055, 0.8208], ["Sc", 0.3114, 0.8651, 0.8742], ["O", 0.5015, 0.9945, 0.6251], ["O", 0.996, 0.152, 0.9143], ["La", 0.2388, 0.132, 0.8766], ["O", 0.5345, 0.5068, 0.624], ["O", 0.3034, 0.639, 0.795], ["O", 0.3484, 0.7266, 0.8528], ["O", 0.9148, 0.9066, 0.6834], ["La", 0.3441, 0.3769, 0.6526], ["Sc", 0.8393, 0.0293, 0.882], ["Sc", 0.124, 0.6607, 0.9342], ["O", 0.4921, 0.6513, 0.9144], ["La", 0.7566, 0.1525, 0.712], ["O", 0.9577, 0.137, 0.7345], ["Sc", 0.0438, 0.3056, 0.7614], ["Sc", 0.3371, 0.7476, 0.7588], ["O", 0.8131, 0.3025, 0.9101], ["O", 0.1588, 0.3342, 0.9647], ["O", 0.1722, 0.2284, 0.7866], ["O", 0.4667, 0.6671, 0.7419], ["O", 0.6697, 0.8336, 0.9639], ["O", 0.3292, 0.1767, 0.6227]]}, "structure_after_r2scan": {"lattice_angstrom": [[9.228, 5.328, 0.0], [-9.228, 5.328, 0.0], [0.0, 0.0, 46.509]], "sites_fractional": [["Si", 1.0, 0.5041, 0.5896], ["Si", 0.1695, 0.8391, 0.5891], ["Si", 0.0003, 0.0025, 0.5892], ["Si", 0.1643, 0.3382, 0.5888], ["Si", 0.3354, 0.67, 0.5899], ["Si", 0.3336, 0.1699, 0.5873], ["Si", 0.5057, 0.5019, 0.5902], ["Si", 0.6684, 0.8374, 0.5901], ["Si", 0.5029, 0.0015, 0.5893], ["Si", 0.6653, 0.3303, 0.5886], ["Si", 0.8376, 0.6737, 0.5902], ["Si", 0.835, 0.17, 0.5897], ["C", 0.168, 0.67, 0.5765], ["C", 0.3361, 0.0029, 0.5756], ["C", 0.1656, 0.1703, 0.5758], ["C", 0.3364, 0.503, 0.5769], ["C", 0.5013, 0.8346, 0.576], ["C", 0.5013, 0.3354, 0.5751], ["C", 0.6695, 0.671, 0.5768], ["C", 0.8343, 0.0029, 0.5761], ["C", 0.6684, 0.1661, 0.5755], ["C", 0.8333, 0.5033, 0.5766], ["C", 0.003, 0.8376, 0.5758], ["C", 0.9987, 0.3374, 0.5756], ["Si", 0.1668, 0.6671, 0.5354], ["Si", 0.3339, 0.0002, 0.535], ["Si", 0.166, 0.1672, 0.5351], ["Si", 0.3342, 0.5007, 0.5356], ["Si", 0.5003, 0.8333, 0.5353], ["Si", 0.5003, 0.3339, 0.5349], ["Si", 0.6671, 0.6674, 0.5357], ["Si", 0.8332, 0.0003, 0.5354], ["Si", 0.667, 0.1661, 0.5351], ["Si", 0.8333, 0.5007, 0.5356], ["Si", 0.0003, 0.8339, 0.5352], ["Si", 0.9993, 0.3339, 0.5351], ["C", 0.1667, 0.5, 0.5217], ["C", 0.3333, 0.8333, 0.5217], ["C", 0.1667, 1.0, 0.5217], ["C", 0.3333, 0.3333, 0.5217], ["C", 0.5, 0.6667, 0.5217], ["C", 0.5, 0.1667, 0.5217], ["C", 0.6667, 0.5, 0.5217], ["C", 0.8333, 0.8333, 0.5217], ["C", 0.6667, 1.0, 0.5217], ["C", 0.8333, 0.3333, 0.5217], ["C", 0.0, 0.6667, 0.5217], ["C", 0.0, 0.1667, 0.5217], ["Si", 0.1667, 0.5, 0.4809], ["Si", 0.3333, 0.8333, 0.4809], ["Si", 0.1667, 1.0, 0.4809], ["Si", 0.3333, 0.3333, 0.4809], ["Si", 0.5, 0.6667, 0.4809], ["Si", 0.5, 0.1667, 0.4809], ["Si", 0.6667, 0.5, 0.4809], ["Si", 0.8333, 0.8333, 0.4809], ["Si", 0.6667, 1.0, 0.4809], ["Si", 0.8333, 0.3333, 0.4809], ["Si", 0.0, 0.6667, 0.4809], ["Si", 0.0, 0.1667, 0.4809], ["C", 0.1667, 0.6667, 0.4674], ["C", 0.3333, 0.0, 0.4674], ["C", 0.1667, 0.1667, 0.4674], ["C", 0.3333, 0.5, 0.4674], ["C", 0.5, 0.8333, 0.4674], ["C", 0.5, 0.3333, 0.4674], ["C", 0.6667, 0.6667, 0.4674], ["C", 0.8333, 0.0, 0.4674], ["C", 0.6667, 0.1667, 0.4674], ["C", 0.8333, 0.5, 0.4674], ["C", 0.0, 0.8333, 0.4674], ["C", 0.0, 0.3333, 0.4674], ["Si", 0.1667, 0.6667, 0.4268], ["Si", 0.3333, 0.0, 0.4268], ["Si", 0.1667, 0.1667, 0.4268], ["Si", 0.3333, 0.5, 0.4268], ["Si", 0.5, 0.8333, 0.4268], ["Si", 0.5, 0.3333, 0.4268], ["Si", 0.6667, 0.6667, 0.4268], ["Si", 0.8333, 0.0, 0.4268], ["Si", 0.6667, 0.1667, 0.4268], ["Si", 0.8333, 0.5, 0.4268], ["Si", 0.0, 0.8333, 0.4268], ["Si", 0.0, 0.3333, 0.4268], ["C", 1.0, 0.5, 0.4134], ["C", 0.1667, 0.8333, 0.4134], ["C", 0.0, 0.0, 0.4134], ["C", 0.1667, 0.3333, 0.4134], ["C", 0.3333, 0.6667, 0.4134], ["C", 0.3333, 0.1667, 0.4134], ["C", 0.5, 0.5, 0.4134], ["C", 0.6667, 0.8333, 0.4134], ["C", 0.5, 1.0, 0.4134], ["C", 0.6667, 0.3333, 0.4134], ["C", 0.8333, 0.6667, 0.4134], ["C", 0.8333, 0.1667, 0.4134], ["Si", 1.0, 0.5, 0.3727], ["Si", 0.1667, 0.8333, 0.3727], ["Si", 0.0, 0.0, 0.3727], ["Si", 0.1667, 0.3333, 0.3727], ["Si", 0.3333, 0.6667, 0.3727], ["Si", 0.3333, 0.1667, 0.3727], ["Si", 0.5, 0.5, 0.3727], ["Si", 0.6667, 0.8333, 0.3727], ["Si", 0.5, 1.0, 0.3727], ["Si", 0.6667, 0.3333, 0.3727], ["Si", 0.8333, 0.6667, 0.3727], ["Si", 0.8333, 0.1667, 0.3727], ["C", 0.1667, 0.6667, 0.3591], ["C", 0.3333, 0.0, 0.3591], ["C", 0.1667, 0.1667, 0.3591], ["C", 0.3333, 0.5, 0.3591], ["C", 0.5, 0.8333, 0.3591], ["C", 0.5, 0.3333, 0.3591], ["C", 0.6667, 0.6667, 0.3591], ["C", 0.8333, 0.0, 0.3591], ["C", 0.6667, 0.1667, 0.3591], ["C", 0.8333, 0.5, 0.3591], ["C", 0.0, 0.8333, 0.3591], ["C", 0.0, 0.3333, 0.3591], ["H", 0.1667, 0.6667, 0.3361], ["H", 0.3333, 0.0, 0.3361], ["H", 0.1667, 0.1667, 0.3361], ["H", 0.3333, 0.5, 0.3361], ["H", 0.5, 0.8333, 0.3361], ["H", 0.5, 0.3333, 0.3361], ["H", 0.6667, 0.6667, 0.3361], ["H", 0.8333, 0.0, 0.3361], ["H", 0.6667, 0.1667, 0.3361], ["H", 0.8333, 0.5, 0.3361], ["H", 0.0, 0.8333, 0.3361], ["H", 0.0, 0.3333, 0.3361], ["Si", 0.998, 0.4956, 0.999], ["Si", 0.1626, 0.8296, 0.9995], ["Si", 0.0004, 0.0002, 0.0009], ["Si", 0.1637, 0.3307, 0.0006], ["Si", 0.3318, 0.6657, 1.0], ["Si", 0.3332, 0.1655, 0.0003], ["Si", 0.4967, 0.4973, 0.0004], ["Si", 0.6672, 0.8303, 0.9989], ["Si", 0.4998, 0.996, 0.0004], ["Si", 0.6656, 0.3281, 0.0001], ["Si", 0.8256, 0.6565, 0.9991], ["Si", 0.8339, 0.1658, 0.9997], ["C", 0.1644, 0.6644, 0.0129], ["C", 0.3318, 0.997, 0.0128], ["C", 0.1675, 0.1664, 0.0139], ["C", 0.3303, 0.4983, 0.0134], ["C", 0.4998, 0.8305, 0.0132], ["C", 0.4998, 0.3315, 0.0134], ["C", 0.6642, 0.6634, 0.0133], ["C", 0.8326, 0.9986, 0.0131], ["C", 0.6656, 0.1624, 0.0136], ["C", 0.8322, 0.4953, 0.0131], ["C", 0.9954, 0.8287, 0.0125], ["C", 0.9989, 0.3313, 0.0136], ["Si", 0.1661, 0.6661, 0.0538], ["Si", 0.333, 0.9994, 0.0539], ["Si", 0.1669, 0.1669, 0.0543], ["Si", 0.3326, 0.4998, 0.0541], ["Si", 0.5001, 0.8328, 0.0539], ["Si", 0.5001, 0.3331, 0.054], ["Si", 0.6663, 0.6662, 0.0538], ["Si", 0.8329, 0.9997, 0.0538], ["Si", 0.6666, 0.1658, 0.0541], ["Si", 0.8332, 0.4992, 0.0538], ["Si", 0.9987, 0.8319, 0.0537], ["Si", 0.9997, 0.333, 0.0541], ["C", 0.1667, 0.5, 0.0676], ["C", 0.3333, 0.8333, 0.0676], ["C", 0.1667, 1.0, 0.0676], ["C", 0.3333, 0.3333, 0.0676], ["C", 0.5, 0.6667, 0.0676], ["C", 0.5, 0.1667, 0.0676], ["C", 0.6667, 0.5, 0.0676], ["C", 0.8333, 0.8333, 0.0676], ["C", 0.6667, 1.0, 0.0676], ["C", 0.8333, 0.3333, 0.0676], ["C", 0.0, 0.6667, 0.0676], ["C", 0.0, 0.1667, 0.0676], ["Si", 0.1667, 0.5, 0.1083], ["Si", 0.3333, 0.8333, 0.1083], ["Si", 0.1667, 1.0, 0.1083], ["Si", 0.3333, 0.3333, 0.1083], ["Si", 0.5, 0.6667, 0.1083], ["Si", 0.5, 0.1667, 0.1083], ["Si", 0.6667, 0.5, 0.1083], ["Si", 0.8333, 0.8333, 0.1083], ["Si", 0.6667, 1.0, 0.1083], ["Si", 0.8333, 0.3333, 0.1083], ["Si", 0.0, 0.6667, 0.1083], ["Si", 0.0, 0.1667, 0.1083], ["C", 0.1667, 0.6667, 0.1218], ["C", 0.3333, 0.0, 0.1218], ["C", 0.1667, 0.1667, 0.1218], ["C", 0.3333, 0.5, 0.1218], ["C", 0.5, 0.8333, 0.1218], ["C", 0.5, 0.3333, 0.1218], ["C", 0.6667, 0.6667, 0.1218], ["C", 0.8333, 0.0, 0.1218], ["C", 0.6667, 0.1667, 0.1218], ["C", 0.8333, 0.5, 0.1218], ["C", 0.0, 0.8333, 0.1218], ["C", 0.0, 0.3333, 0.1218], ["Si", 0.1667, 0.6667, 0.1624], ["Si", 0.3333, 0.0, 0.1624], ["Si", 0.1667, 0.1667, 0.1624], ["Si", 0.3333, 0.5, 0.1624], ["Si", 0.5, 0.8333, 0.1624], ["Si", 0.5, 0.3333, 0.1624], ["Si", 0.6667, 0.6667, 0.1624], ["Si", 0.8333, 0.0, 0.1624], ["Si", 0.6667, 0.1667, 0.1624], ["Si", 0.8333, 0.5, 0.1624], ["Si", 0.0, 0.8333, 0.1624], ["Si", 0.0, 0.3333, 0.1624], ["C", 1.0, 0.5, 0.1758], ["C", 0.1667, 0.8333, 0.1758], ["C", 0.0, 0.0, 0.1758], ["C", 0.1667, 0.3333, 0.1758], ["C", 0.3333, 0.6667, 0.1758], ["C", 0.3333, 0.1667, 0.1758], ["C", 0.5, 0.5, 0.1758], ["C", 0.6667, 0.8333, 0.1758], ["C", 0.5, 1.0, 0.1758], ["C", 0.6667, 0.3333, 0.1758], ["C", 0.8333, 0.6667, 0.1758], ["C", 0.8333, 0.1667, 0.1758], ["Si", 1.0, 0.5, 0.2165], ["Si", 0.1667, 0.8333, 0.2165], ["Si", 0.0, 0.0, 0.2165], ["Si", 0.1667, 0.3333, 0.2165], ["Si", 0.3333, 0.6667, 0.2165], ["Si", 0.3333, 0.1667, 0.2165], ["Si", 0.5, 0.5, 0.2165], ["Si", 0.6667, 0.8333, 0.2165], ["Si", 0.5, 1.0, 0.2165], ["Si", 0.6667, 0.3333, 0.2165], ["Si", 0.8333, 0.6667, 0.2165], ["Si", 0.8333, 0.1667, 0.2165], ["C", 0.1667, 0.6667, 0.2301], ["C", 0.3333, 0.0, 0.2301], ["C", 0.1667, 0.1667, 0.2301], ["C", 0.3333, 0.5, 0.2301], ["C", 0.5, 0.8333, 0.2301], ["C", 0.5, 0.3333, 0.2301], ["C", 0.6667, 0.6667, 0.2301], ["C", 0.8333, 0.0, 0.2301], ["C", 0.6667, 0.1667, 0.2301], ["C", 0.8333, 0.5, 0.2301], ["C", 0.0, 0.8333, 0.2301], ["C", 0.0, 0.3333, 0.2301], ["H", 0.1667, 0.6667, 0.2531], ["H", 0.3333, 0.0, 0.2531], ["H", 0.1667, 0.1667, 0.2531], ["H", 0.3333, 0.5, 0.2531], ["H", 0.5, 0.8333, 0.2531], ["H", 0.5, 0.3333, 0.2531], ["H", 0.6667, 0.6667, 0.2531], ["H", 0.8333, 0.0, 0.2531], ["H", 0.6667, 0.1667, 0.2531], ["H", 0.8333, 0.5, 0.2531], ["H", 0.0, 0.8333, 0.2531], ["H", 0.0, 0.3333, 0.2531], ["O", 0.6613, 0.3134, 0.9651], ["Sc", 0.173, 0.6832, 0.651], ["O", 0.8098, 0.6381, 0.964], ["O", 0.1596, 0.4957, 0.9172], ["O", 0.1495, 0.5222, 0.6787], ["O", 0.6258, 0.2325, 0.8155], ["O", 0.3321, 0.6675, 0.9641], ["Sc", 0.1223, 0.529, 0.8287], ["La", 0.6227, 0.1967, 0.8678], ["O", 0.659, 0.3134, 0.623], ["Sc", 0.5202, 0.8257, 0.9358], ["Sc", 0.0801, 0.1059, 0.7061], ["Sc", 0.8014, 0.3664, 0.7975], ["O", 0.0143, 0.0143, 0.9659], ["O", 0.3284, 0.338, 0.913], ["O", 0.3925, 0.9987, 0.8582], ["O", 0.2, 0.0257, 0.6763], ["O", 0.8427, 0.3528, 0.6835], ["O", 0.3508, 0.8726, 0.6734], ["O", 0.8519, 0.6883, 0.6255], ["O", 0.5186, 0.6476, 0.8267], ["La", 0.4907, 0.3308, 0.7205], ["O", 0.2171, 0.3896, 0.8379], ["Sc", 0.3909, 0.0663, 0.6497], ["O", 0.3292, 0.1619, 0.9647], ["O", 0.3259, 0.8291, 0.9173], ["O", 0.4874, 0.0995, 0.7299], ["Sc", 0.1687, 0.1702, 0.9389], ["Sc", 0.8456, 0.0138, 0.6516], ["O", 0.8424, 0.3465, 0.7525], ["La", 0.6741, 0.7555, 0.7086], ["O", 0.9864, 0.0763, 0.8508], ["Sc", 0.5029, 0.8275, 0.6529], ["O", 0.8388, 0.1793, 0.9644], ["O", 0.1957, 0.7755, 0.7336], ["O", 0.4724, 0.6513, 0.681], ["O", 0.1758, 0.006, 0.9157], ["La", 0.5826, 0.412, 0.9297], ["Sc", 0.2972, 0.5319, 0.708], ["La", 0.3893, 0.4828, 0.7903], ["La", 0.3787, 0.0964, 0.7762], ["O", 0.1739, 0.8477, 0.625], ["O", 0.8466, 0.1745, 0.6255], ["O", 0.2794, 0.3371, 0.705], ["O", 0.2177, 0.07, 0.7343], ["O", 0.689, 0.0267, 0.8531], ["O", 0.6622, 0.992, 0.9131], ["O", 0.6219, 0.4655, 0.8781], ["Sc", 0.284, 0.9556, 0.7099], ["O", 0.6729, 0.9575, 0.6809], ["O", 0.6986, 0.5527, 0.7065], ["La", 0.8682, 0.6623, 0.8633], ["O", 0.481, 0.4897, 0.9654], ["O", 0.816, 0.8253, 0.8887], ["O", 0.0081, 0.1898, 0.6738], ["Sc", 0.3262, 0.4997, 0.9392], ["Sc", 0.3378, 0.0029, 0.939], ["La", 0.9834, 0.5564, 0.7161], ["Sc", 0.9844, 0.3185, 0.932], ["O", 0.486, 0.3423, 0.7709], ["O", 0.6701, 0.852, 0.6258], ["O", 0.1534, 0.3453, 0.6239], ["O", 0.5005, 0.9915, 0.9642], ["Sc", 0.0545, 0.2174, 0.8196], ["O", 0.0133, 0.6906, 0.6746], ["O", 0.9277, 0.5288, 0.8262], ["Sc", 0.0214, 0.8616, 0.6534], ["O", 0.4921, 0.254, 0.6736], ["O", 0.1616, 0.8283, 0.9638], ["O", 0.3358, 0.6809, 0.6256], ["O", 0.0054, 0.5102, 0.6256], ["O", 0.0203, 0.6878, 0.9039], ["Sc", 0.9908, 0.3445, 0.6528], ["O", 0.094, 0.8663, 0.856], ["O", 0.9572, 0.3146, 0.8034], ["O", 0.0047, 0.492, 0.9638], ["La", 0.7348, 0.4827, 0.6555], ["O", 0.5062, 0.1658, 0.9159], ["Sc", 0.6731, 0.1569, 0.9381], ["La", 0.4335, 0.5322, 0.8709], ["O", 0.1476, 0.4938, 0.7396], ["O", 0.4217, 0.9056, 0.7827], ["La", 0.9145, 0.8266, 0.9336], ["O", 0.9921, 0.9954, 0.6248], ["La", 0.4864, 0.8616, 0.8286], ["Sc", 0.2307, 0.8185, 0.8781], ["O", 0.4995, 0.994, 0.6248], ["O", 0.0047, 0.146, 0.9116], ["La", 0.1837, 0.0959, 0.8716], ["O", 0.5154, 0.4946, 0.6254], ["O", 0.2474, 0.6051, 0.7952], ["O", 0.2665, 0.6825, 0.8547], ["O", 0.9032, 0.9041, 0.6836], ["La", 0.3214, 0.3403, 0.6531], ["Sc", 0.8215, 0.0152, 0.8837], ["Sc", 0.1367, 0.6557, 0.936], ["O", 0.4837, 0.6485, 0.9136], ["La", 0.7322, 0.1548, 0.7129], ["O", 0.9335, 0.1348, 0.7329], ["Sc", 0.021, 0.3055, 0.7597], ["Sc", 0.311, 0.722, 0.7598], ["O", 0.8151, 0.2924, 0.9086], ["O", 0.1605, 0.3277, 0.9644], ["O", 0.1613, 0.2569, 0.7828], ["O", 0.4463, 0.6513, 0.743], ["O", 0.6683, 0.8298, 0.964], ["O", 0.3263, 0.1666, 0.6225]]}, "definitions": "The barrier for holes is the channel's valence edge less the insulator's, and that for electrons is the insulator's conduction edge less the channel's. By our own rule, the glass's valence edge passes over one filled level for every 20 anions, which in oxides usually puts it 0.2 to 0.7 eV under the highest, and with nitrogen can put it further. Its conduction edge passes over up to as many empty levels that are spread over fewer than ten atoms.", "run_times": ["r²SCAN and HSE06 on the channel's crystal (8 atoms): 8 s on 16 vCPUs (Intel Xeon).", "melt, quench and vibrations of the glass with PET-MAD, 6 runs (100 atoms): 1,692 to 2,012 s each on 4 vCPUs (AMD EPYC).", "r²SCAN relaxation of the glass in the DFT code, 6 runs (100 atoms): 200 to 399 s each on 16 vCPUs (AMD EPYC, Intel Xeon).", "levels of the glass in the DFT code, once with HSE06 and twice with dielectric-dependent PBE0, 6 runs (100 atoms): 235 to 506 s each on 16 vCPUs (AMD EPYC, Intel Xeon).", "melt and quench of the insulator on the channel with PET-MAD, 10 runs (275 atoms): 928 to 2,354 s each on 16 vCPUs (AMD EPYC, Intel Xeon).", "r²SCAN relaxation of the stack in the DFT code, 10 runs (371 atoms): 235 to 701 s each on 16 vCPUs (AMD EPYC, Intel Xeon)."]}